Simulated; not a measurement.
{"formula": "CsLiAg2Br4", "space_group": "I222", "property": "refractive index and optical absorption", "method": {"name": "r²SCAN+rVV10 by independent particles, moved to HSE06's gap, without excitons, local fields, phonons or spin–orbit coupling", "program": "dft", "known_error": "In our tests on 54 crystals with direct gaps over 1.2 eV, it missed the refractive index measured below the gap by 3% on average, while Abbe numbers were about a quarter too high, and absorption near the edge was often only half the measured."}, "notes": ["The onsets share the error of HSE06's gap. In our tests on 80 compounds of Cu or Ag, HSE06 missed the measured gap by 0.35 eV on average, and was usually too narrow.", "Coordinates of k are in the reciprocal axes of the conventional cell.", "The remaining notes are on the crystal's structure and ground state.", "r²SCAN+rVV10 puts Cu's and Ag's filled d levels too high, so such a compound's gap is typically 1 to 2 eV too narrow, and can close."], "structure": {"cell": {"a": 7.075, "b": 7.889, "c": 8.756}, "sites": [["Cs", "2a", 0, 0, 0], ["Li", "2c", 0, 0, 0.5], ["Ag", "4j", 0, 0.5, 0.1676], ["Br", "8k", 0.2068, 0.1861, 0.3372]], "relaxed_in": "r²SCAN+rVV10", "starting_structure": "a calculated one from the Alexandria database"}, "values": {"refractive_index_at_long_wavelengths": 1.87, "electronic_permittivity": 3.48, "refractive_index_at_589_nm": 1.92, "refractive_index_at_589_nm_by_polarisation": {"along a": 1.96, "along b": 1.93, "along c": 1.86}, "birefringence_at_long_wavelengths": 0.089, "birefringence_at_589_nm": 0.097, "abbe_number": 23, "onset_of_direct_absorption_at_1_per_μm_eV": 4.07, "onset_above_band_gap_eV": 1.14, "onset_of_direct_absorption_at_10_per_μm_eV": 4.54, "direct_absorption_at_589_nm_per_μm": 0, "efficiency_of_an_ideal_solar_cell_0.5_μm_thick_by_direct_absorption_percent": 0.0}, "ground_state": {"method": "r²SCAN+rVV10", "program": "dft", "energy_above_hull_meV_per_atom": 38, "magnetic_order": "none"}, "notes_on_the_results": {"notes": ["Every transition is moved up by 0.86 eV, which makes the least direct gap 4.00 eV, as in HSE06. The band gap in HSE06 is 2.93 eV, and without phonons nothing is absorbed between the two.", "The transition across r²SCAN+rVV10's least direct gap, at a point near k = (0, 0, 0.44), is weak: its Kane energy 2|p|²/m is 0.23 eV, as a mean over polarisations (0.00 along a, 0.00 along b and 0.70 along c). The first transition at that point whose mean Kane energy is 1 eV or more lies 1.16 eV higher.", "Some polarisation reaches 1 per μm at 4.01 eV, and at 4.25 eV all of them do, a spread of 0.24 eV. By axis, it is first reached at 4.25 eV along a, 4.20 eV along b and 4.01 eV along c.", "Up to 11 eV, the mean ε₂, smoothed by 0.1 eV, has peaks of 2.6 at 4.8 eV, 3.0 at 5.8 eV, 3.3 at 6.3 eV and 3.8 at 9.7 eV.", "Sunlight (AM1.5G) offers 2.3 mA/cm² above the band gap of 2.93 eV, of which a film 500 nm thick on a mirror, with no reflection at its front, absorbs 0.0 by direct transitions. With only the radiative loss of a perfect absorber with that gap, a film's efficiency would be 0.0%. With so indirect a gap a real film also absorbs with a phonon's help, as silicon does, and could be far more efficient."]}, "run_times": {"this_property": ["HSE06 single point with band energies (8 atoms, 45 k-points, bands at 2 k-points): 8 s on 16 vCPUs (AMD EPYC).", "r²SCAN+rVV10 single point with independent-particle optics (8 atoms, 4×4×4 k-mesh, 83 bands, k·p interpolation between the k-points): 60 s on 4 vCPUs (Intel Xeon).", "r²SCAN+rVV10 single point with independent-particle optics (8 atoms, 4×4×4 k-mesh, 1 k-point for the optics, 19 empty bands): 36 s on 4 vCPUs (Intel Xeon).", "Together these used 8.5 vCPU-minutes."]}}